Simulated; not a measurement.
{"formula": "Fe3Al2Si", "space_group": "P-3m1", "property": "optical response and colour of a metal", "method": {"name": "r²SCAN", "program": "dft", "known_error": "In our tests on 21 metals, its reflectance near 633 nm missed the measured one by 4 percentage points in the median, but by 19 to 28 in copper, TiN and AuAl₂, and in an earlier test by 38 in VN."}, "notes": ["The spectrum is that of independent particles, without local fields or spin–orbit coupling. The free electrons' damping isn't calculated, but taken as 0.1 eV. The transitions between bands are smeared by 0.1 eV, and their lifetimes, which would smooth peaks and dips, are left out.", "A reflectance is a flat surface's at normal incidence, and the colour is that of its mirror reflection in daylight. They and ε are means over polarisations. The film is free-standing and has that mean ε, and the sunlight is AM1.5G. The sphere is far smaller than the wavelength, and a value for a range is a mean over photon energy.", "These are the figures of the magnetic order that is given, and can change much with that order. The plasma energy and colour can be far off if the moments are false. Its magnetic order, with its orbitals, has less symmetry than the structure, and so adds to any difference between polarisations. Domains, or warmth, would average that part out.", "The lowest plasmon is taken as the first energy at which ε₁ rises through zero with an ε₂ under 2, or under 5 if that zero is sharp. The strongest peak of energy loss can lie far higher. Over 8 eV ε₁ often grazes zero, so the plasmon can be many eV wide, and another zero could have counted. Its energy hasn't been tested against measurement.", "The remaining notes are on the crystal's structure and ground state.", "r²SCAN puts the magnetic metals Cr, Fe and Co too low in energy beside many of their compounds, so one that has been made can seem unstable, most of all where that element is among its competing phases.", "r²SCAN can give a metal moments that are too large, or that the real one lacks, and can choose the wrong order."], "caution": "The crystal's structure or ground state is in some doubt; see the notes after the results.", "structure": {"cell": {"a": 3.974, "c": 4.907}, "sites": [["Fe", "1a", 0, 0, 0], ["Fe", "2d", "1/3", "2/3", 0.3474], ["Al", "2d", "1/3", "2/3", 0.8432], ["Si", "1b", 0, 0, 0.5]], "relaxed_in": "r²SCAN", "starting_structure": "a calculated one from the Alexandria database"}, "values": {"unscreened_plasma_energy_of_free_electrons_eV": 3.65, "polarisation_of_plasmon_and_onset": "along c", "lowest_plasmon_eV": 21.23, "interband_onset_eV": null, "reflectance_percent": {"450 nm": 39, "550 nm": 46, "633 nm": 51, "650 nm": 52}, "permittivity_at_633_nm": {"ε1": 0.03, "ε2": 17}, "interband_ε2": {"0.5 eV": 50, "0.75 eV": 34, "1 eV": 20, "1.25 eV": 18, "1.5 eV": 17, "2 eV": 16, "3 eV": 11, "5 eV": 6.5}, "colour_CIELAB": {"L*": 73, "a*": 4, "b*": 8, "C*": 9}, "sunlight_absorbed_by_an_opaque_piece_percent": 48, "daylight_through_a_10_nm_film_percent": 34, "width_of_hyperbolic_range_eV": null, "absorption_of_a_small_sphere_in_water_um2_per_um3": {"400 to 700 nm": 18, "700 to 1350 nm": 6.9}, "mean_interband_ε2_from_800_to_2500_nm": 26}, "ground_state": {"method": "r²SCAN", "program": "dft", "energy_above_hull_meV_per_atom": 66, "magnetic_order": "antiferromagnetic", "kind_of_order_is_decided_in_this_method": false}, "notes_on_the_results": {"notes": ["The DFT code found the electrons' ground state again for the spectrum, with its own PAW datasets, at the structure that an earlier build had relaxed. The spectrum's ε₁ includes, at each photon energy, the part from the empty bands above those that are summed, and from the atoms' cores where their datasets allow that.", "The free electrons' plasma energy is 3.65 eV (3.6 across c and 3.8 along c). The plasmon is given for light polarised along c, where the crystal conducts best. That polarisation's ε₁ first rises through zero at 1.29 eV, but with an ε₂ of 17 that is too damped to count as a plasmon. The lowest zero that is sharp, or has little loss, is the plasmon at 21.23 eV.", "Up to 8 eV, the mean ε₂ of the transitions between bands has a local peak of 11 at 6.2 eV. For light polarised along c, the ε₂ of the transitions between bands is already over 1 at 0.3 eV, the lowest energy that is looked at, so no onset is given. A clear window, in which it stays under 1 just above the plasmon, is looked for only where the plasmon lies under 5 eV.", "At 633 nm, by axis, ε is 0.25 + 17i across c and −0.40 + 17i along c.", "Between 0.5 and 5 eV, a small sphere of it in water absorbs with its most prominent peak at 4.88 eV, where its cross-section for each volume is 35 μm² per μm³ and ε is 3.6 + 7.1i for the polarisation that absorbs most. The sphere's plasmon needs ε₁ near −3.5 and a small ε₂.", "From 1.10 eV to 2.12 eV, ε₁ is negative for one polarisation and positive for another, and that is the widest of several such stretches. But to count as hyperbolic it has to be larger in size than ε₂ in both, and no such range is 0.05 eV wide. Within that stretch it comes nearest at 1.39 eV, where ε is 1.4 + 18i across c and 2.1 + 17i along c.", "The order of its spins splits polarisations that the structure makes alike, so its contrast between polarisations and any hyperbolic range may owe something to that order, and aren't given as values.", "The remaining notes are on the crystal's structure and ground state.", "The magnetic order is undecided, since the lowest states are too close to rank with confidence.", "In its magnetic order, a distortion strains the crystal by up to 1.7% and shifts atoms by up to 0.05 Å, which is averaged out in the structure that is given."]}, "run_times": {"this_property": ["r²SCAN single point with independent-particle optics (12 atoms, 960 k-points, 76 empty bands, k·p interpolation between the k-points, spin-polarised): 1.7 min on 16 vCPUs (Intel Xeon)."]}}